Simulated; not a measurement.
{"formula": "Sr2CaLaS4", "space_group": "P2/m", "property": "optical response and colour of a metal", "method": {"name": "r²SCAN+rVV10", "program": "dft", "known_error": "In our tests on 21 metals, its reflectance near 633 nm missed the measured one by 4 percentage points in the median, but by 19 to 28 in copper, TiN and AuAl₂, and in an earlier test by 38 in VN."}, "notes": ["The spectrum is that of independent particles, without local fields or spin–orbit coupling. The free electrons' damping isn't calculated, but taken as 0.1 eV. The transitions between bands are smeared by 0.1 eV, and their lifetimes, which would smooth peaks and dips, are left out.", "A reflectance is a flat surface's at normal incidence, and the colour is that of its mirror reflection in daylight. They and ε are means over polarisations. The film is free-standing and has that mean ε, and the sunlight is AM1.5G. The sphere is far smaller than the wavelength, and a value for a range is a mean over photon energy.", "r²SCAN+rVV10 misplaces the f levels of La, so the transitions from or to them are unreliable.", "The lowest plasmon is taken as the first energy at which ε₁ rises through zero with an ε₂ under 2, or under 5 if that zero is sharp. The strongest peak of energy loss can lie far higher."], "values": {"unscreened_plasma_energy_of_free_electrons_eV": 3.27, "least_unscreened_plasma_energy_over_polarisations_eV": 3.05, "polarisation_of_plasmon_and_onset": "in the direction in which the crystal conducts best", "lowest_plasmon_eV": 1.45, "interband_onset_eV": null, "width_of_clear_window_above_plasmon_eV": 0.31, "reflectance_percent": {"450 nm": 11, "550 nm": 7, "633 nm": 6, "650 nm": 6}, "permittivity_at_633_nm": {"ε1": 2.1, "ε2": 0.93}, "interband_ε2": {"0.5 eV": 0.08, "0.75 eV": 0.32, "1 eV": 1.2, "1.25 eV": 0.57, "1.5 eV": 0.34, "2 eV": 0.73, "3 eV": 0.2, "5 eV": 4.3}, "colour_CIELAB": {"L*": 32, "a*": -1, "b*": -12, "C*": 12}, "sunlight_absorbed_by_an_opaque_piece_percent": 70, "daylight_through_a_10_nm_film_percent": 93, "width_of_hyperbolic_range_eV": 0.0, "absorption_of_a_small_sphere_in_water_um2_per_um3": {"400 to 700 nm": 3.1, "700 to 1350 nm": 25}, "mean_interband_ε2_from_800_to_2500_nm": 0.58}, "structure": {"cell": {"a": 7.199, "b": 4.151, "c": 7.232, "beta": 109.34}, "sites": [["Sr", "1a", 0, 0, 0], ["Sr", "1e", 0.5, 0.5, 0], ["Ca", "1f", 0, 0.5, 0.5], ["La", "1g", 0.5, 0, 0.5], ["S", "2m", 0.2431, 0, 0.7383], ["S", "2n", 0.2484, 0.5, 0.2578]], "relaxed_in": "r²SCAN+rVV10", "starting_structure": "a calculated one from the Alexandria database"}, "ground_state": {"method": "r²SCAN+rVV10", "program": "dft", "energy_above_hull_meV_per_atom": 47, "magnetic_order": "none"}, "notes_on_the_results": {"notes": ["The free electrons' plasma energy is 3.27 eV (3.4 along b, 3.3 at 52° from c and 3.1 at 33° from a). The plasmon is given for light polarised in the direction in which the crystal conducts best. With the transitions between bands, the lowest plasmon lies at 1.45 eV, where that polarisation's ε₁ rises through zero and ε₂, with the free electrons' part, is 0.51.", "Up to 8 eV, the mean ε₂ of the transitions between bands has local peaks of 1.4 at 1.0 eV, 0.85 at 1.9 eV and 7.2 at 7.0 eV. For light polarised in the direction in which the crystal conducts best, the ε₂ of the transitions between bands is already over 1 at 0.3 eV, the lowest energy that is looked at, so no onset is given. But it falls under 1 higher up. Counting only energies below 5 eV, it stays there longest from 2.20 eV, and that stretch ends at 3.82 eV. It stays under 1 from the plasmon up to 1.75 eV, which is a clear window of 0.31 eV.", "At 633 nm, depending on the polarisation, the reflectance runs from 4 to 8%, a contrast of 4 points.", "Between 0.5 and 5 eV, a small sphere of it in water absorbs with its most prominent peak at 1.15 eV, where its cross-section for each volume is 95 μm² per μm³ and ε is −3.5 + 0.89i for the polarisation that absorbs most. The sphere's plasmon needs ε₁ near −3.5 and a small ε₂.", "From 7.91 eV to 8 eV, the highest that is looked at, ε₁ is negative for one polarisation and positive for another, and that is the widest of several such stretches. But to count as hyperbolic it has to be larger in size than ε₂ in both, and no such range is 0.05 eV wide. Within that stretch it comes nearest at 7.99 eV, where ε is −0.21 + 5.8i along b and 0.42 + 6.4i at 4° from c."]}, "run_times": {"this_property": ["r²SCAN+rVV10 single point with independent-particle optics (8 atoms, 288 k-points, 72-point k-mesh for the optics, 118 bands, k·p interpolation between the k-points): 25 s on 16 vCPUs (AMD EPYC)."]}}